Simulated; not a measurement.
{"formula": "LiV3O6(TeO3)2", "space_group": "P-1", "property": "relaxed structure and formation energy", "method": {"name": "r²SCAN", "program": "dft", "known_error": "On oxides and halides in our tests, it missed measured formation enthalpies by 0.07 eV per atom and volumes by 1% on average. Its competing phases and elements may have used any of our builds. Put on one zero, their energies agreed within 0.13 meV per atom in nine of ten, but about one magnetic run in fifty ended in another state."}, "notes": ["The values with spin–orbit coupling rest on a further run, with no atom moved. All the others leave it out.", "The hull is built from a list of measured and predicted phases of these elements, in the same method. Most of those were relaxed by a learned potential and then loosely by DFT, which in a few left the potential's cell as it was.", "In our tests the cohesive energies of 22 transition metals missed by 0.4 eV per atom on average, and a compound carries its elements' errors in proportion.", "A label such as V1 counts that element's sites, in the structure's order.", "The formation energy is relative to bcc Li, bcc V, trigonal Te and O₂ molecules.", "Our list of phases has no other structure of this formula, so none was compared.", "In our tests on thirteen oxides of pentavalent V, the gap in r²SCAN was from 13% narrower than the measured one to 30% wider, and more often wider."], "structure": {"cell": {"a": 6.208, "b": 7.189, "c": 10.637, "alpha": 92.16, "beta": 93.18, "gamma": 104.29}, "sites": [["Li", "2i", 0.2101, 0.2495, 0.3926], ["V", "2i", 0.3385, 0.7874, 0.7483], ["V", "2i", 0.3806, 0.8052, 0.083], ["V", "2i", 0.3856, 0.7725, 0.4204], ["Te", "2i", 0.1338, 0.1781, 0.7105], ["Te", "2i", 0.1692, 0.2192, 0.0935], ["O", "2i", 0.0909, 0.9045, 0.7098], ["O", "2i", 0.1468, 0.8733, 0.3845], ["O", "2i", 0.1525, 0.9487, 0.0946], ["O", "2i", 0.1807, 0.5761, 0.7449], ["O", "2i", 0.2061, 0.6004, 0.0776], ["O", "2i", 0.2749, 0.5477, 0.4088], ["O", "2i", 0.2948, 0.2211, 0.5654], ["O", "2i", 0.3621, 0.2683, 0.9611], ["O", "2i", 0.3767, 0.8799, 0.9068], ["O", "2i", 0.3754, 0.2745, 0.235], ["O", "2i", 0.4182, 0.8417, 0.5816], ["O", "2i", 0.4796, 0.844, 0.2456]], "relaxed_in": "r²SCAN", "before_relaxation": {"source": "a measured one from the Crystallography Open Database", "space_group": "P-1", "cell": {"a": 6.237, "b": 7.201, "c": 10.707, "alpha": 92.87, "beta": 92.74, "gamma": 105.52}, "sites": [["Li", "2i", 0.21, 0.2067, 0.3973], ["V", "2i", 0.3383, 0.7965, 0.7489], ["V", "2i", 0.3788, 0.8066, 0.083], ["V", "2i", 0.3844, 0.7764, 0.4194], ["Te", "2i", 0.1318, 0.1835, 0.7117], ["Te", "2i", 0.1739, 0.2152, 0.097], ["O", "2i", 0.093, 0.9125, 0.7115], ["O", "2i", 0.1411, 0.8792, 0.3858], ["O", "2i", 0.1459, 0.9449, 0.0944], ["O", "2i", 0.1759, 0.5856, 0.7439], ["O", "2i", 0.2025, 0.6018, 0.0753], ["O", "2i", 0.2638, 0.5515, 0.409], ["O", "2i", 0.3, 0.2305, 0.5707], ["O", "2i", 0.3658, 0.2691, 0.9643], ["O", "2i", 0.3782, 0.8847, 0.9071], ["O", "2i", 0.3794, 0.2694, 0.2386], ["O", "2i", 0.4209, 0.8507, 0.5794], ["O", "2i", 0.4718, 0.845, 0.2454]]}}, "values": {"formation_energy_eV_per_atom": -2.026, "energy_above_hull_meV_per_atom": 0, "cohesive_energy_eV_per_atom": 5.04, "band_gap_eV": 2.15, "gap_is_direct": true, "least_direct_gap_eV": 2.15, "density_g_per_cm3": 4.39, "volume_Å3_per_atom": 12.74, "magnetic_order": "none", "formation_energy_with_spin_orbit_eV_per_atom": -2.02, "band_gap_with_spin_orbit_eV": 2.15, "least_direct_gap_with_spin_orbit_eV": 2.15, "dimensions_of_bonding": 3, "is_polar": false, "nearest_neighbours_Å": {"V–O": 1.59, "Te–O": 1.88, "Li–O": 1.92}, "neighbours": {"Li": "6 O (4 at 1.92 to 2.14 and 2 at 2.55 to 2.63 Å)", "V1 and V3": "5 O at 1.59 to 2.03 Å [more O from 2.61 Å]", "V2": "6 O (1 at 1.59, 4 at 1.79 to 1.97 and 1 at 2.38 Å) [VO₆ octahedron, uneven bonds, angles 76 to 104°]", "Te1": "4 O (3 at 1.88 to 1.92 and 1 at 2.46 Å) [TeO₃ trigonal pyramid]", "Te2": "3 O (2 at 1.89 and 1 at 1.92 Å) [TeO₃ trigonal pyramid]", "O1, O7 and O10": "1 Te at 1.88 to 1.92 Å, 1 V at 1.94 to 1.97 Å and 1 Li at 1.92 to 2.14 Å", "O2": "1 V at 1.83 Å, 1 Te at 1.91 Å (V–O–Te 143°) and 1 Li at 2.63 Å", "O3 and O8": "1 Te at 1.89 to 1.92 Å and 1 V at 1.88 to 1.95 Å (Te–O–V 132 to 136°)", "O4 and O5": "1 V at 1.59 Å", "O6": "1 V at 1.59 Å and 1 Li at 2.08 Å", "O9": "3 V (1 at 1.77, 1 at 1.97 and 1 at 2.38 Å, the nearest two 143° apart)", "O11": "2 V at 1.75 and 1.90 Å (149° apart) and 1 Li at 2.55 Å", "O12": "2 V at 1.79 and 2.03 Å (141° apart) and 1 Te at 2.46 Å"}, "shortest_distances_of_other_pairs_Å": {"Li–V": 3.15, "V–V": 3.4}, "lowest_mixture_of_other_formulas": [{"formula": "LiVO2(TeO3)", "space_group": "P2_12_12_1", "share_of_atoms": 0.444, "formation_energy_eV_per_atom": -1.987, "structure_is_from": "the Materials Project"}, {"formula": "V2Te2O9", "space_group": "P2_1/c", "share_of_atoms": 0.361, "formation_energy_eV_per_atom": -1.825, "structure_is_from": "the Materials Project"}, {"formula": "V2O5", "space_group": "P4/n", "share_of_atoms": 0.194, "formation_energy_eV_per_atom": -2.478, "structure_is_from": "our own calculations"}], "energy_above_that_mixture_meV_per_atom": -2}, "measured": ["Measured at 120 K: a = 6.237 Å, b = 7.201 Å, c = 10.707 Å, α = 92.87°, β = 92.74° and γ = 105.52° (Johnston and Harrison, Acta Crystallographica C, 2007; COD 2016078). The relaxed volume is 0.7% smaller. In the measured cell, the relaxed fractional coordinates put the farthest atom 0.32 Å from its measured place. One Li atom's 4 nearest O in the measured crystal lie at a mean of 2.09 Å, and in the relaxed one the same atoms lie at a mean of 2.17 Å. Either the calculation or the measurement may be at fault, since published coordinates are often much less sure than the cell.", "Measured: volume 12.83 Å³/atom (120 K, diffraction)."], "notes_on_the_results": {"notes": ["DFT reaches this structure both by itself and after a learned potential has taken the relaxation's first steps. No distortion of lower symmetry was looked for, except any that an order of spins or orbitals brings, so the crystal may be unstable against one.", "Through its 6 O, Li shares edges with 2 V and 1 Te, and corners with 3 V and 2 Te. Through its 5 O, V1 shares an edge with 1 Li, and corners with 1 Li, 3 V (V–O–V 109 to 149°) and 2 Te. Through its 6 O, V2 shares an edge with 1 V, and corners with 3 V (V–O–V 109 to 143°) and 3 Te. Through its 5 O, V3 shares edges with 1 Li and 1 Te, and corners with 2 Li, 2 V (V–O–V 141 to 149°) and 1 Te. Through its 4 O, Te1 shares edges with 1 Li and 1 V, and corners with 1 Li and 3 V. Through its 3 O, Te2 shares corners with 1 Li and 3 V.", "The V₂O₅ in the mixture lies 12 meV per atom below a measured form, which is in space group Pmmn (COD 2020756).", "The relaxed crystal is itself among the listed phases, one from the Materials Project, and the Materials Project or the COD lists a sample in its space group.", "No moments survive from a start with parallel spins.", "The band gap is direct, at the zone-boundary point k = (0.5, −0.5, 0). Here k is in the reciprocal axes of the conventional cell."]}, "run_times": {"relaxation_and_ground_state": ["The learned potential PET-OMat, first guess at the structure, which DFT may not use (36 atoms): 12 s on 4 vCPUs (Intel Xeon).", "r²SCAN single point, 4 runs (36 atoms): from 9 s (18 k-points) to 44 s (90 k-points) on 16 vCPUs, summing to 87 s.", "r²SCAN relaxation, 2 runs (36 atoms): 26 s (18 k-points, 10 steps) and 31 s (24 k-points, 12 steps) on 16 vCPUs (AMD EPYC).", "r²SCAN single point with band energies, 3 runs (36 atoms, 24 k-points): from 15 s (bands at 24 k-points) to 19 s (bands at 88 k-points) on 16 vCPUs (AMD EPYC), summing to 52 s.", "r²SCAN+SOC single point with band energies (36 atoms, 18 k-points, bands at 12 k-points): 30 s on 16 vCPUs (AMD EPYC).", "Together these used 61 vCPU-minutes."]}}